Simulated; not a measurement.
{"step": "Ti(N(CH3)2)3(NH2)(Cp)* → Ti(N(CH3)2)3(Cp)* + NH2*", "abbreviations": {"Cp": "cyclopentadienyl, C5H5"}, "face": "TiN(100)", "about": "Part of a network of reactions for the thermal atomic layer deposition of TiN on itself. The slab was cut from the crystal at rev-vdW-DF2's lattice (a = 4.230 Å), and is 6.4 Å thick, with its lowest 50% of atoms held and N and Ti outermost. In rev-vdW-DF2 it had the lowest surface energy of 6 endings with the film's own formula, of 6 low-index faces that aren't polar, each in its smallest cell. In rev-vdW-DF2's tests of this slab with Cl, CO and an adatom, a finer k-mesh than the energies' moved an energy of adsorption by up to 0.03 eV (1.4%), a wider cell (where the site was the same) by 0.010 eV (0.5%), and more held layers by 0.12 eV (6.2%), where the percentages are of those energies' mean size. Its low work function can bring the program's warning of density in the vacuum, but 7.5 Å more vacuum moved the energies of NH₃, NH₂ and Br by under 0.001 eV (0.1% of their binding). Vibrations are taken on a rigid slab, so by the reduced mass the stretch of a bond to one of its N, other than H's, can be a quarter or more too low.", "method": "Plane-wave PAW DFT in our DFT code. rev-vdW-DF2 made the structures and vibrations, from starts that learned potentials proposed, and r²SCAN+rVV10, optB88-vdW and RPBE are single points on those structures. optB88-vdW is close kin to rev-vdW-DF2, so their agreement shows little, and RPBE has no dispersion, so it binds large fragments too weakly. A star marks what is adsorbed. Each fragment is alone in its cell on a clean face, where a film that grows is crowded and rough. Energies are electronic, with no zero-point energy unless they say so. The slab is Ti60N60, with its lowest 60 atoms held, in a cell of 1.34 nm² by 27.5 Å, with a dipole correction. Its k-mesh is 2×2 shifted for structures and 2×2 shifted for energies, which are extrapolated from a Gaussian smearing of 0.2 eV. Each energy had a search for lower electronic states. rev-vdW-DF2's also tested for a magnet, and the other methods have spin only where it found one. Wavenumbers are with the slab held still, so by the reduced mass the stretch of a bond to one of its atoms is too low, by up to about half where that atom is much the lighter. Reactants and products are each at their lowest found, and apart, from runs that aren't among those timed here. For a metal complex that any cycle doses, a whole silane, H2, O2, O3 and N2O, that is only among the forms in which it lands from the gas. Atoms count as bonded within 1.22 times the sum of their covalent radii plus 0.1 Å, and hollows of different stacking aren't told apart.", "search": "The learned potential PET-MAD began 18 scans and 40 guesses with the bonds half made, and refined the lowest, which it also tried at 24 other places. Another learned potential climbed from 32 copies of the lowest tops. DFT tried 3 of the lowest paths, and a lower one may exist. Moves between sites and conformers are taken to be faster than the step. One calculator jumped between all these structures, which is the likely cause of any warning on its trajectory's energy.", "known_errors": ["Against 15 barriers of small molecules on Ru, Rh, Ir and NiAl, derived from measurements (three are those of functionals that match molecular beams, one of them RPBE), the mean absolute error was 0.41 eV (46% of the mean size) in rev-vdW-DF2, 0.50 (55%) in r²SCAN+rVV10, 0.35 (39%) in optB88-vdW and 0.16 (18%) in RPBE. On average rev-vdW-DF2 put the 7 from the gas 0.56 eV (77%) too low, the 5 splittings on the surface 0.29 eV (31%) too low and the 3 recombinations 0.28 eV (22%) too high. In rev-vdW-DF2, 29 differences between them of over 0.2 eV (0.87 on average) were 58% off, and 86% had the right sign. So rev-vdW-DF2 missed our pass mark (0.2 eV and 25%, with differences under 50% off and 85% right in sign). RPBE met it. Trends between faces are barely tested. No measured case had a halogen, a precursor or a large ligand, or was on Mo or a silicide.", "In all 26 whole reactions that were checked against tabulated enthalpies (of metal halides, carbonyls and RuO₄), all four methods put the way from the gaseous precursor to the film too far uphill, by a mean 1.6 to 1.9 eV a molecule (47% to 57% of the mean size). Their spread doesn't show this error, and how it's shared among the steps is unknown.", "A random 162 steps were searched again on PET-MAD alone, about three times as hard and from another seed. In rev-vdW-DF2 its top was over 0.1 eV lower (about 14% of a typical barrier) in 24, and that much higher in 11. Only 10 of the lower ones were converged saddles that lead to the products, and those were at most 0.5 eV lower.", "As a test of the program alone, VASP made r²SCAN+rVV10 single points on the same structures for 1099 steps of smaller fragments without spin. Its barriers differed from our DFT code's by a mean 0.004 eV (0.6% of their mean size), and by at most 0.03."], "outcome": "The top is a saddle that was converged on DFT's forces, with a negative curvature along its mode. DFT relaxations from its two sides gave the structures before and after it. Those could stop at 0.05 eV/Å, so either may be a shelf and no true minimum.", "top_above_the_reactants_eV": {"rev-vdW-DF2": 0.74, "r²SCAN+rVV10": 1.0, "optB88-vdW": 0.76, "RPBE": -0.64, "range": "1.64 eV, 209% of their mean size (0.26 eV without RPBE)"}, "reaction_energy_eV": {"rev-vdW-DF2": 0.15, "r²SCAN+rVV10": -0.1, "optB88-vdW": 0.07, "RPBE": 0.18, "range": "0.28 eV, 224% of their mean size (0.25 eV without RPBE)", "signs": "differ"}, "rates": {"about": "By transition-state theory, at kT/h over the highest in free energy of the top and the two sides, with no tunnelling, diffusion or count of equivalent paths. Where two fragments meet, a constant is per site, and is to be multiplied by both coverages. The adsorbate's atoms vibrate harmonically on a rigid slab, with imaginary modes and those under 50 cm⁻¹ raised to that, which understates the entropy of what is loosely bound.", "°C": [200, 300, 400], "forward": {"rev-vdW-DF2_zero_point_change_to_the_top_eV": -0.19, "rev-vdW-DF2_prefactor_over_the_top_at_300_°C_per_s": "9.5e+16", "log10_rate_constant_per_s": {"rev-vdW-DF2": [10.9, 12.2, 13.1], "r²SCAN+rVV10": [8.1, 9.8, 11.1], "optB88-vdW": [10.7, 12.0, 12.9], "RPBE": [12.6, 13.0, 13.1], "range": [4.5, 3.2, 2.0], "range_without_RPBE": [2.8, 2.4, 2.0]}}, "backward": {"rev-vdW-DF2_zero_point_change_to_the_top_eV": -0.11, "rev-vdW-DF2_prefactor_over_the_top_at_300_°C_per_s": "1.3e+16", "log10_rate_constant_per_s": {"rev-vdW-DF2": [10.9, 11.9, 12.6], "r²SCAN+rVV10": [5.4, 7.4, 8.8], "optB88-vdW": [9.8, 11.0, 11.9], "RPBE": [13.0, 13.1, 13.0], "range": [7.6, 5.7, 4.2], "range_without_RPBE": [5.5, 4.5, 3.8]}}}, "in_rev-vdW-DF2": {"apart": {"Ti(N(CH3)2)3(NH2)(Cp)*": "N to 1 Ti (×3); H to 1 Ti", "Ti(N(CH3)2)3(Cp)*": "Ti to 1 Ti; N to 1 Ti (×3)", "NH2*": "N to 1 Ti"}, "along_the_path": {"before": {"eV_against_the_top_on_the_structures_mesh": -0.36, "parting_Ti1–N39_Å": 2.31, "bonded": "C to 1 Ti; N to 1 Ti"}, "top": {"eV_against_the_top_on_the_structures_mesh": 0.0, "parting_Ti1–N39_Å": 3.32, "bonded": "C to 1 Ti; N to 1 Ti"}, "after": {"eV_against_the_top_on_the_structures_mesh": -0.38, "parting_Ti1–N39_Å": 4.7, "bonded": "N to 1 Ti"}}, "at_the_top": {"bonds_to_the_slab_Å": {"C35–Ti(s)": [2.63], "N39–Ti(s)": [2.02]}, "own_bonds_Å": {"Ti1–N6": 1.92, "C2–N6": 1.45, "N6–C7": 1.45, "Ti1–N15": 1.9, "C11–N15": 1.45, "N15–C16": 1.45, "Ti1–N24": 1.91, "C20–N24": 1.45, "N24–C25": 1.45, "C29–C31": 1.42, "Ti1–C33": 2.54, "C31–C33": 1.41, "Ti1–C35": 2.29, "C33–C35": 1.44, "C29–C37": 1.4, "C35–C37": 1.43}, "bader_charge_e": -0.61, "bader_charges_e": {"Ti1": 1.91, "C2": 0.33, "N6": -1.11, "C7": 0.34, "C11": 0.36, "N15": -1.1, "C16": 0.33, "C20": 0.33, "N24": -1.09, "C25": 0.35, "C29": -0.07, "C31": -0.07, "C33": -0.21, "C35": -0.34, "C37": -0.1, "N39": -1.19}, "work_function_eV": {"clean": 3.18, "with_it": 2.66}, "d_band_centre_of_the_bonded_atoms_when_clean_eV": 0.79, "largest_move_of_a_slab_atom_Å": 0.29, "wavenumbers_cm-1": "43i 24 41 45 55 60 66 72 80 83 91 99 103 112 134 150 160 180 189 191 199 202 207 209 213 222 242 245 279 307 312 321 333 345 351 387 425 495 544 561 573 575 595 611 719 734 805 814 819 866 866 939 944 952 959 975 1035 1036 1038 1040 1045 1056 1056 1060 1104 1105 1105 1107 1134 1139 1150 1224 1229 1231 1237 1327 1334 1380 1382 1384 1401 1404 1406 1409 1415 1418 1425 1429 1431 1431 1434 1436 1437 1443 1451 1452 1455 1480 2831 2851 2854 2855 2857 2863 2880 2883 2886 2887 2890 2899 2983 2988 2993 3006 3018 3018 3029 3095 3104 3113 3125 3364 3454", "structure_Å": "Ti1 0.00 0.00 4.54; C2 2.49 -1.66 4.48; H3 3.49 -1.19 4.61; H4 2.23 -1.64 3.41; H5 2.59 -2.72 4.78; N6 1.48 -0.98 5.27; C7 1.81 -1.01 6.68; H8 1.86 -2.06 7.05; H9 1.04 -0.48 7.27; H10 2.79 -0.55 6.89; C11 -1.65 1.59 6.54; H12 -1.53 1.60 7.64; H13 -2.41 0.85 6.29; H14 -2.02 2.60 6.25; N15 -0.40 1.28 5.88; C16 0.66 2.22 6.23; H17 1.61 1.92 5.77; H18 0.42 3.24 5.88; H19 0.80 2.26 7.33; C20 -2.80 -0.71 3.98; H21 -3.06 -1.38 3.14; H22 -3.64 -0.73 4.70; H23 -2.73 0.31 3.58; N24 -1.55 -1.12 4.62; C25 -1.66 -2.43 5.22; H26 -1.93 -3.20 4.46; H27 -0.70 -2.72 5.67; H28 -2.44 -2.45 6.00; C29 0.23 3.14 3.02; H30 0.08 4.19 3.27; C31 1.47 2.47 2.96; H32 2.45 2.91 3.15; C33 1.24 1.12 2.62; H34 2.00 0.35 2.45; C35 -0.18 0.95 2.46; H36 -0.68 0.02 2.14; C37 -0.79 2.22 2.74; H38 -1.86 2.41 2.75; N39 0.15 -2.30 2.15; H40 0.73 -3.02 2.60; H41 -0.75 -2.32 2.63; Ti(s) -0.57 0.63 -0.12; Ti(s) 0.15 -2.28 0.13"}}, "notes": ["Ti(N(CH3)2)3(Cp)* is taken as it lands from the gas, with no full bond from its Ti to the slab. A form with one may be much lower, and may be the one in which it lands on another face.", "Whatever has over nine atoms other than H is in a wider cell than the rest. Each energy is taken against its own cell's clean slab.", "In RPBE the top lies below the reactants or the products, so the barrier is only the rise to the higher of those."], "run_times": ["a search for a fragment's poses with the learned potential PET-MAD (161 atoms): 3,005 s on 16 vCPUs (Intel Xeon).", "a search for a step's saddles with the learned potential PET-MAD (161 atoms): 4,547 s on 16 vCPUs (AMD EPYC).", "rev-vdW-DF2 search for a saddle and its ends in our DFT code, with the learned potential PET-MAD choosing the steps, 2 runs (161 atoms): 1,101 to 3,180 s each on 16 vCPUs (AMD EPYC, Intel Xeon).", "rev-vdW-DF2 relaxation of a slab in our DFT code (120 atoms): 53 s on 16 vCPUs (AMD EPYC).", "rev-vdW-DF2 single point on a slab in our DFT code, with a search for lower electronic states, 3 runs (120 to 161 atoms): 42 to 834 s each on 16 vCPUs (AMD EPYC, Intel Xeon).", "r²SCAN+rVV10 single point on a slab in our DFT code, with a search for lower electronic states, 2 runs (120 to 161 atoms): 207 to 413 s each on 16 vCPUs (Intel Xeon).", "optB88-vdW single point on a slab in our DFT code, with a search for lower electronic states, 2 runs (120 to 161 atoms): 46 to 58 s each on 16 vCPUs (AMD EPYC).", "RPBE single point on a slab in our DFT code, with a search for lower electronic states, 2 runs (120 to 161 atoms): 42 to 61 s each on 16 vCPUs (AMD EPYC).", "searches for saddles and their ends with a learned potential, and not DFT (161 atoms): 40 s on one shared H100.", "rev-vdW-DF2 force constants of an adsorbate by finite differences in our DFT code, 7 runs (161 atoms): 899 to 2,562 s each on 16 vCPUs (AMD EPYC, Intel Xeon)."]}